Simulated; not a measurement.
{"formula": "BaMgBiSb", "space_group": "I4/mmm", "property": "orbital make-up of the electronic states", "method": {"name": "r²SCAN+rVV10, with Löwdin's projections of the states", "program": "our DFT code", "known_error": "In our tests on 61 crystals, our DFT code and VASP agreed within 0.05 eV on a centre and 1 point on a share nine times in ten, but another choice of orbitals often changes a share by 10 to 60% of itself, and typically moves a centre by 0.1 eV, or by 0.3 for an early metal's d and 0.7 for a metal's p."}, "notes": ["Our DFT code projects the states on free atoms' orbitals, made orthogonal by Löwdin's method, and our own script averages over energy, so counts and shares are approximate.", "A shell's centre is the mean energy of the middle 80% of its filled states, over all its element's atoms, and its marks are the means around their 10% and 90% points. Its count includes its share of the bonds, so a formally empty shell has one too.", "Energies are from the Fermi level, and states are counted down to −17 eV. A shell may have gaps between its marks, so its centre is a mean and needn't be a level. Weight in a distant band can pull a mark far out, and the centre too.", "Densities of states are of both spins, and are converged to about 5%, except beside narrow peaks and in dips. Those at the Fermi level are averaged over about 0.1 eV, so beside a steep edge they take in its tail.", "The rest of the states lies in shells that aren't named, such as most elements' outer s, or in no orbital, as between the atoms. Most metals' empty p shells aren't projected on, so their neighbours' counts and shares take in part of that weight.", "The empty d shell of Ba is projected on for the shares, and not for the counts.", "The d shell of Ba is wide enough to take in part of the neighbours' states, so its weight at the Fermi level can be too high.", "These states are calculated without spin–orbit coupling, which would split Ba 5p, Bi 6p and Sb 5p."], "caution": "The crystal's structure or ground state is in some doubt; see the notes after the results.", "structure": {"cell": {"a": 4.627, "c": 24.734}, "sites": [["Ba", "4e", 0, 0, 0.1135], ["Mg", "4d", 0, 0.5, 0.25], ["Bi", "4c", 0, 0.5, 0], ["Sb", "4e", 0, 0, 0.3198]], "relaxed_in": "r²SCAN+rVV10", "starting_structure": "a calculated one from the Open Quantum Materials Database"}, "values": {"filled_shells": {"Ba 5p": {"electrons_per_atom": 6.0, "centre_eV": -13.76, "lower_mark_eV": -13.9, "upper_mark_eV": -13.4}, "Bi 6s": {"electrons_per_atom": 1.8, "centre_eV": -10.3, "lower_mark_eV": -11.8, "upper_mark_eV": -7.5}, "Bi 6p": {"electrons_per_atom": 3.7, "centre_eV": -1.77, "lower_mark_eV": -5.2, "upper_mark_eV": -0.4}, "Sb 5s": {"electrons_per_atom": 1.8, "centre_eV": -9.28, "lower_mark_eV": -9.8, "upper_mark_eV": -7.0}, "Sb 5p": {"electrons_per_atom": 4.9, "centre_eV": -2.35, "lower_mark_eV": -4.0, "upper_mark_eV": -1.2}}, "states_at_the_fermi_level_per_eV_per_atom": 0.16, "mean_states_per_eV_per_atom_in_ranges_from_the_fermi_level": {"−1.5 to 0 eV": 0.54, "−0.3 to 0 eV": 0.26, "0 to 0.3 eV": 0.057, "0 to 1.5 eV": 0.17}, "shares_at_the_fermi_level_percent": {"Bi 6p": 53, "Ba 5d": 43, "Sb 5p": 1, "Bi 6s": 1, "the rest": 2}, "states_at_the_fermi_level_per_eV_per_atom_of_its_element": {"Ba 5d": 0.27, "Bi 6s": 0.005, "Bi 6p": 0.34, "Sb 5s": 0.0, "Sb 5p": 0.009}}, "ground_state": {"method": "r²SCAN+rVV10", "program": "our DFT code", "energy_above_hull_meV_per_atom": 0, "magnetic_order": "none"}, "notes_on_the_results": {"notes": ["Within 1.5 eV of the Fermi level the density of states, per eV and atom and averaged over about 0.1 eV, is highest (1.00) at −1.30 eV. It stays above half of that from −2.73 to −0.83 eV, which reaches beyond those 1.5 eV. Within 1.5 eV of the Fermi level it is lowest (0.048) at +0.15 eV.", "The remaining notes are on the crystal's structure and ground state.", "The ground state's bands, in r²SCAN+rVV10, touch or overlap only slightly, and that functional can close a real gap.", "Spin–orbit coupling takes the ground state's density of states at the Fermi level from 0.16 to 0.12 per eV per atom."]}, "run_times": {"this_property": ["Our DFT code, r²SCAN+rVV10 single point with density of states, 2 runs (8 atoms, 7×7×7 k-mesh, 15×15×15 k-mesh for the density of states): 27 to 34 s each on 16 vCPUs (AMD EPYC).", "Of these, the runs added for the analysis of the shells (methods run: r²SCAN+rVV10) used 7.2 vCPU-minutes.", "Of these, the runs added for the analysis of the Fermi level (methods run: r²SCAN+rVV10) used 9.1 vCPU-minutes.", "A calculation may also rest on runs that weren't added for it."]}}